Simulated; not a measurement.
{"material": "amorphous SiO₂/largely crystalline HfO₂ with an oxide layer of 75% P and 25% Ta", "family": "dipole layers between amorphous silica and largely crystalline hafnia", "design": {"dopant": "Ta", "codopant": "P", "share": 75}, "added_cations_1e14_per_cm2": {"P": 5.44, "Ta": 1.81}, "method": "Learned potentials made this structure. NEP89 quenched the two films, and PET-MAD relaxed them, and then, with every mass set to 25 u, melted the middle of the stack at 5000 K, held it at 3200 K for 4.5 ps, cooled it to 1400 K in 9 ps and then to 100 K, and relaxed it. r²SCAN at 500 eV (PAW, Γ point, dipole correction) then relaxed it for up to 12 steps, towards 0.12 eV/Å. Atoms tagged 0 stayed where the potentials put them, and those tagged 2 moved as one body. The undoped stacks' and crystalline oxides' values were calculated beforehand in the DFT code, with the same PAW files. A threshold shift is the vacuum step of a blank, which is the same stack with a layer of HfO₂, less this stack's. In trials with P alone, no chain of bonds joined the silica to the hafnia in 3 of 16 cells. The shift of such a cell is that of two separate faces with the oxide between them, and not of a bonded gate stack.", "check_against_measurements": "This method missed its check: for six elements, differences between mean shifts were 0.32 V off, where 0.25 was allowed and predicting no change gives 0.44. That supports a large change's direction, and not its size. The other quantities are unchecked.", "limits": "There is no silicon channel, gate metal or fixed charge, and the layer was put at the interface by hand. The potentials have no explicit long-range electrostatics. PET-MAD's energies favour large dipoles more than r²SCAN's do, so it probably exaggerates differences between layers. The slab's free faces can set its gap. The melt's height is fixed by an assumed volume for each oxide, which the added thickness mostly repeats.", "note": "This is one small glass. Its step scatters from glass to glass by 0.6 to 1.2 V, depending on the layer, so only the mean of many is a prediction. A state's shares are as the DFT code divides it among the atoms, and another division would give other shares.", "zero_of_the_shifts": "The blank only adds HfO₂ to HfO₂, which should shift nothing, yet its vacuum step lies 0.26 ± 0.05 V from that of the stack with no layer, for an unknown cause. So the zero of these shifts is unsure by about that much, and those from the blank were mostly more negative than the measured ones.", "r2SCAN": {"vacuum_step_hafnia_less_silica_eV": -1.507, "slab_gap_eV": 3.698, "highest_filled_state_shares": {"Si": 0.01, "O": 0.94, "Hf": 0.0, "P": 0.05, "Ta": 0.0}, "lowest_empty_state_shares": {"Si": 0.0, "O": 0.44, "Hf": 0.56, "P": 0.0, "Ta": 0.0}, "threshold_shift_V": -0.358, "largest_force_left_eV_per_angstrom": 0.074, "dopants": {"P": {"effective_coordination_number": 3.89, "oxygen_bond_angstrom": 1.538, "share_of_its_oxygens_on_Si": 0.22, "share_of_its_oxygens_on_Hf": 0.57}, "Ta": {"effective_coordination_number": 4.52, "oxygen_bond_angstrom": 1.901, "share_of_its_oxygens_on_Si": 0.22, "share_of_its_oxygens_on_Hf": 0.33}}, "Si_O_Si_bridges": 44, "oxygens_on_one_Si": 8, "O_O_bonds": 0}, "structure_from_the_learned_potentials": {"cell_angstrom": [10.5, 10.5, 30.0], "elements": "Si O O O O Si O Si O O O O O O O O Si O O O O Si Si O Si Si Si Si O O O O O O O O O Si O O O Si Si O O O Si O Si Si Si Si O O Si O O O O O O O Si Si O O Si Si O Si O O O O O O O Hf O O O O O O Hf Hf Hf Hf Hf Hf Hf O O Hf Hf Hf Hf Hf Hf Hf Hf Hf Hf O O O O O Hf O O O Hf O O Hf O O O O O O O O O O O O O Hf O O Hf O O O O O Hf O O O O O P O O O P O O O O P O O O O O P Ta O O P O O O O O Ta O P", "tags": "0000011001100101111111111000100010000001101111100111010010010100111111102211121211121211122221211111122122122111212211122212221222112222111221121111111111111111111111111111", "positions_angstrom": [[9.438, 1.567, 7.232], [3.667, 6.087, 7.392], [10.252, 8.343, 5.612], [7.912, 2.169, 7.385], [0.241, 3.894, 8.514], [0.699, 8.103, 11.824], [5.383, 3.675, 13.117], [0.986, 3.529, 7.14], [6.335, 0.138, 7.147], [8.038, 7.984, 12.964], [8.047, 1.527, 10.55], [3.45, 8.221, 8.915], [4.907, 9.695, 5.255], [1.37, 2.221, 10.42], [9.073, 8.654, 8.111], [1.7, 4.13, 12.223], [1.85, 5.599, 11.575], [1.678, 1.54, 12.996], [1.38, 5.612, 10.018], [4.086, 1.406, 13.942], [9.644, 2.512, 12.424], [6.099, 7.136, 10.66], [6.427, 4.476, 12.146], [0.829, 6.57, 12.368], [10.392, 5.087, 9.57], [6.342, 1.71, 7.502], [2.511, 9.424, 8.325], [1.383, 8.343, 5.815], [0.161, 8.95, 13.067], [2.467, 2.821, 7.263], [5.47, 8.047, 7.195], [5.261, 2.635, 6.686], [7.846, 4.411, 12.9], [9.355, 0.16, 6.452], [1.267, 4.969, 6.466], [10.402, 2.577, 6.376], [9.43, 6.233, 8.852], [3.481, 10.419, 5.667], [10.253, 1.352, 8.626], [1.772, 10.305, 9.432], [5.425, 6.504, 9.319], [2.72, 5.62, 6.145], [4.749, 2.224, 12.699], [6.501, 3.67, 10.735], [5.894, 1.776, 9.066], [2.3, 8.486, 11.462], [2.042, 2.595, 11.82], [7.583, 8.795, 5.867], [6.082, 9.27, 6.332], [6.529, 2.063, 10.511], [2.502, 1.259, 14.364], [9.034, 7.713, 9.447], [2.229, 6.995, 5.382], [10.243, 0.329, 11.048], [9.071, 9.065, 6.523], [2.196, 9.582, 5.097], [1.0, 0.511, 17.272], [1.453, 8.596, 7.421], [3.56, 4.339, 5.479], [7.543, 7.733, 10.15], [3.37, 10.364, 7.307], [8.329, 0.3, 12.91], [4.518, 7.212, 8.204], [3.714, 2.834, 6.166], [5.82, 1.381, 11.817], [9.688, 4.672, 11.02], [9.045, 1.156, 11.769], [9.361, 4.087, 12.524], [6.171, 6.011, 11.799], [0.662, 0.892, 9.848], [3.622, 2.554, 11.589], [3.457, 1.497, 5.236], [0.37, 9.804, 22.877], [3.874, 2.03, 23.085], [9.603, 4.015, 18.593], [1.65, 3.671, 18.443], [7.664, 6.747, 17.544], [7.373, 0.558, 24.466], [5.339, 8.242, 18.744], [7.369, 9.803, 22.878], [5.559, 3.149, 21.215], [9.203, 7.962, 21.319], [2.13, 3.304, 21.292], [5.621, 6.964, 24.896], [0.378, 3.834, 20.314], [3.872, 0.556, 24.464], [2.451, 2.181, 17.374], [6.78, 9.309, 19.826], [3.823, 7.956, 20.19], [2.121, 8.395, 23.361], [9.122, 3.148, 23.381], [9.12, 4.522, 24.85], [2.123, 1.708, 24.901], [7.985, 6.064, 21.27], [5.622, 8.394, 23.361], [0.353, 7.332, 20.276], [1.666, 5.762, 17.944], [1.315, 10.485, 20.996], [7.296, 2.732, 20.201], [3.872, 4.18, 20.673], [6.102, 6.22, 18.684], [7.371, 5.814, 24.476], [3.871, 5.815, 24.475], [4.546, 6.162, 20.585], [9.121, 6.963, 24.896], [5.62, 9.769, 24.828], [8.296, 8.829, 15.617], [2.119, 4.522, 24.85], [5.623, 3.146, 23.382], [4.43, 4.714, 18.702], [7.257, 7.333, 19.993], [0.651, 4.95, 16.238], [0.371, 5.814, 24.474], [9.774, 5.598, 20.716], [3.87, 4.554, 22.896], [0.372, 0.558, 24.464], [0.305, 9.457, 19.724], [8.069, 0.783, 19.87], [2.6, 7.395, 18.721], [0.37, 4.556, 22.895], [5.621, 4.522, 24.85], [7.372, 4.556, 22.895], [1.991, 8.359, 21.244], [0.372, 2.033, 23.086], [9.124, 9.767, 24.829], [2.12, 6.964, 24.894], [3.212, 5.405, 16.66], [3.872, 7.278, 23.079], [0.37, 7.277, 23.078], [9.122, 8.393, 23.361], [8.981, 3.16, 21.189], [5.723, 5.263, 16.795], [2.123, 3.146, 23.381], [9.122, 1.706, 24.903], [7.371, 7.277, 23.078], [7.374, 2.032, 23.087], [8.791, 4.039, 16.176], [7.061, 4.855, 19.94], [9.673, 0.386, 18.707], [5.624, 1.707, 24.903], [2.123, 9.769, 24.83], [1.576, 5.55, 20.055], [10.436, 6.94, 18.286], [3.867, 9.803, 22.876], [4.094, 0.827, 19.268], [8.526, 9.222, 18.321], [0.439, 1.493, 20.013], [0.459, 8.753, 16.423], [8.784, 3.259, 17.565], [4.24, 3.105, 16.795], [9.355, 1.872, 17.328], [3.751, 8.052, 13.519], [10.216, 8.125, 10.51], [3.612, 7.787, 12.097], [5.568, 0.578, 19.567], [9.332, 6.419, 15.473], [10.137, 0.214, 15.108], [3.348, 6.243, 11.698], [7.368, 3.056, 18.126], [9.884, 5.019, 15.444], [8.91, 9.225, 13.807], [2.083, 2.342, 15.473], [3.215, 10.376, 20.168], [4.412, 4.573, 17.11], [3.685, 0.562, 17.824], [10.07, 4.517, 13.994], [4.904, 8.162, 11.246], [2.116, 10.311, 15.1], [3.687, 2.283, 19.503], [9.037, 7.811, 16.985], [5.52, 8.756, 21.251], [0.764, 10.175, 15.934]]}, "structure_after_r2SCAN": {"cell_angstrom": [10.5, 10.5, 30.0], "elements": "Si O O O O Si O Si O O O O O O O O Si O O O O Si Si O Si Si Si Si O O O O O O O O O Si O O O Si Si O O O Si O Si Si Si Si O O Si O O O O O O O Si Si O O Si Si O Si O O O O O O O Hf O O O O O O Hf Hf Hf Hf Hf Hf Hf O O Hf Hf Hf Hf Hf Hf Hf Hf Hf Hf O O O O O Hf O O O Hf O O Hf O O O O O O O O O O O O O Hf O O Hf O O O O O Hf O O O O O P O O O P O O O O P O O O O O P Ta O O P O O O O O Ta O P", "tags": "0000011001100101111111111000100010000001101111100111010010010100111111102211121211121211122221211111122122122111212211122212221222112222111221121111111111111111111111111111", "positions_angstrom": [[9.438, 1.567, 7.232], [3.667, 6.087, 7.392], [10.252, 8.343, 5.612], [7.912, 2.169, 7.385], [0.241, 3.894, 8.514], [0.789, 8.152, 11.756], [5.568, 3.741, 13.06], [0.986, 3.529, 7.14], [6.335, 0.138, 7.147], [8.118, 8.072, 12.912], [8.215, 1.6, 10.467], [3.45, 8.221, 8.915], [4.907, 9.695, 5.255], [1.534, 2.274, 10.27], [9.073, 8.654, 8.111], [1.884, 4.193, 12.051], [1.956, 5.669, 11.428], [1.873, 1.631, 12.814], [1.439, 5.693, 9.887], [4.288, 1.455, 13.785], [9.719, 2.586, 12.431], [6.147, 7.191, 10.631], [6.615, 4.572, 12.126], [0.95, 6.615, 12.266], [10.443, 5.123, 9.526], [6.342, 1.71, 7.502], [2.511, 9.424, 8.325], [1.383, 8.343, 5.815], [0.254, 8.985, 13.009], [2.467, 2.821, 7.263], [5.47, 8.047, 7.195], [5.261, 2.635, 6.686], [8.023, 4.578, 12.912], [9.355, 0.16, 6.452], [1.267, 4.969, 6.466], [10.402, 2.577, 6.376], [9.43, 6.233, 8.852], [3.481, 10.419, 5.667], [10.253, 1.352, 8.626], [1.795, 10.313, 9.425], [5.451, 6.53, 9.316], [2.72, 5.62, 6.145], [4.942, 2.314, 12.583], [6.743, 3.76, 10.716], [5.957, 1.842, 9.073], [2.382, 8.574, 11.425], [2.253, 2.675, 11.637], [7.583, 8.795, 5.867], [6.082, 9.27, 6.332], [6.708, 2.157, 10.45], [2.71, 1.368, 14.167], [9.07, 7.725, 9.436], [2.229, 6.995, 5.382], [10.383, 0.426, 11.071], [9.071, 9.065, 6.523], [2.196, 9.582, 5.097], [1.335, 0.686, 17.06], [1.453, 8.596, 7.421], [3.56, 4.339, 5.479], [7.586, 7.781, 10.133], [3.37, 10.364, 7.307], [8.401, 0.378, 12.85], [4.518, 7.212, 8.204], [3.714, 2.834, 6.166], [6.024, 1.46, 11.751], [9.82, 4.718, 10.997], [9.154, 1.242, 11.737], [9.512, 4.169, 12.503], [6.249, 6.082, 11.78], [0.735, 0.95, 9.81], [3.839, 2.652, 11.443], [3.457, 1.497, 5.236], [0.948, 10.008, 22.685], [4.452, 2.234, 22.893], [9.993, 4.006, 18.478], [2.082, 3.839, 18.221], [8.21, 6.774, 17.454], [7.951, 0.761, 24.274], [5.82, 8.355, 18.536], [7.947, 10.007, 22.686], [6.103, 3.305, 21.012], [9.78, 8.126, 21.125], [2.682, 3.452, 21.09], [6.199, 7.168, 24.704], [0.912, 3.986, 20.108], [4.45, 0.76, 24.272], [2.856, 2.37, 17.122], [7.266, 9.495, 19.593], [4.356, 8.133, 19.999], [2.699, 8.599, 23.169], [9.7, 3.352, 23.189], [9.698, 4.726, 24.658], [2.701, 1.911, 24.709], [8.565, 6.297, 21.072], [6.2, 8.598, 23.169], [0.946, 7.498, 20.059], [2.161, 5.949, 17.736], [1.836, 10.665, 20.783], [7.87, 2.975, 20.051], [4.404, 4.327, 20.457], [6.593, 6.348, 18.524], [7.949, 6.018, 24.284], [4.449, 6.018, 24.283], [5.06, 6.323, 20.36], [9.699, 7.167, 24.704], [6.198, 9.972, 24.636], [8.547, 8.909, 15.564], [2.697, 4.726, 24.658], [6.2, 3.35, 23.19], [4.888, 4.881, 18.472], [7.739, 7.518, 19.825], [1.075, 5.069, 16.063], [0.949, 6.017, 24.282], [10.329, 5.773, 20.476], [4.447, 4.758, 22.704], [0.95, 0.761, 24.272], [0.806, 9.626, 19.549], [8.541, 0.977, 19.701], [3.005, 7.607, 18.608], [0.948, 4.759, 22.703], [6.199, 4.726, 24.658], [7.95, 4.76, 22.703], [2.545, 8.564, 21.068], [0.95, 2.236, 22.894], [9.702, 9.971, 24.637], [2.698, 7.167, 24.702], [3.689, 5.659, 16.444], [4.45, 7.482, 22.887], [0.948, 7.481, 22.886], [9.7, 8.597, 23.169], [9.568, 3.334, 21.044], [6.193, 5.434, 16.58], [2.701, 3.35, 23.189], [9.7, 1.91, 24.711], [7.949, 7.481, 22.886], [7.951, 2.236, 22.895], [9.186, 4.208, 16.061], [7.597, 5.047, 19.806], [10.13, 0.549, 18.54], [6.202, 1.91, 24.711], [2.7, 9.973, 24.638], [2.134, 5.682, 19.84], [10.93, 7.066, 18.094], [4.445, 10.006, 22.684], [4.558, 0.983, 18.956], [9.006, 9.357, 18.186], [0.948, 1.66, 19.786], [0.782, 8.909, 16.262], [9.135, 3.36, 17.4], [4.607, 3.333, 16.511], [9.623, 1.953, 17.113], [3.818, 8.028, 13.464], [10.266, 8.171, 10.472], [3.686, 7.842, 12.03], [6.022, 0.651, 19.162], [9.78, 6.579, 15.316], [10.366, 0.345, 14.962], [3.442, 6.33, 11.542], [7.712, 3.245, 17.959], [10.281, 5.156, 15.316], [9.015, 9.307, 13.728], [2.351, 2.489, 15.26], [3.708, 10.557, 19.907], [4.866, 4.779, 16.875], [4.053, 0.74, 17.537], [10.362, 4.613, 13.876], [4.985, 8.252, 11.206], [2.348, 10.428, 14.889], [4.22, 2.448, 19.232], [9.477, 7.934, 16.851], [6.043, 8.967, 21.05], [1.026, 10.332, 15.749]]}, "run_times": ["melt and quench of 2 cells with the learned potential PET-MAD, 64 runs (172 atoms): 2,113 to 5,304 s each on 4 vCPUs (AMD EPYC, Intel Xeon).", "r²SCAN relaxation, 128 runs (172 atoms): 117 to 1,075 s each on 16 vCPUs (AMD EPYC, Intel Xeon).", "HSE06 single point, 4 runs (172 atoms): 440 to 732 s each on 16 vCPUs (AMD EPYC, Intel Xeon)."]}